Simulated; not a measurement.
{"formula": "Ga3PTe3", "space_group": "Cm", "property": "Seebeck coefficient against doping and temperature", "of": {"carriers": "holes"}, "method": {"name": "Boltzmann equation at a constant relaxation time, on r²SCAN's bands with spin–orbit coupling and without rVV10", "program": "The DFT code and BoltzTraP2 26.3.1", "known_error": "In our tests on six undoped semimetals at 300 K, it had the wrong sign in four, and missed the measured coefficients by 9 to 177 μV/K. In later tests with the DFT code on ScAs and WSi₂, whose bands overlap by over 1 eV, it had the right signs, and missed their small coefficients by up to 7 μV/K. In our tests on 18 doped crystals with gaps under 1 eV in r²SCAN, it missed 76 measured coefficients by 24 μV/K in the median, and nine in ten by under 100."}, "notes": ["BoltzTraP2 interpolated the bands from 508 k-points that symmetry leaves distinct, and misses further points near the edges by about 3 meV.", "The undoped values hang on the gap, and the coefficient above all on the assumption that electrons and holes have the same relaxation time.", "Each mass is that of one parabolic band with as many holes and the same conductivity or Seebeck coefficient. Those are of the holes alone, and count the undoped crystal's own among them.", "While one sign of carrier conducts, the coefficient depends on how the relaxation time changes with energy, and not on its length. The second set of values has scattering in proportion to the density of states, which in doped crystals missed measurements by more, nearly always falling short, and sometimes had the wrong sign.", "The highest power factor is sought among the dopings of 10¹⁷ to 10²¹ per cm³ that give the coefficient the carriers' own sign, and leave the Fermi level within 0.5 eV of the gap.", "Doping only moves the Fermi level in the static crystal's bands, which is crude at 10²¹ per cm³. Phonon drag and polarons are left out, and whether the crystal can be so doped or so heated isn't calculated."], "caution": "Some of these results are doubtful; see the notes after them.", "structure": {"cell": {"a": 13.499, "b": 4.046, "c": 7.1, "beta": 99.13}, "sites": [["Ga", "2a", 0, 0, 0], ["Ga", "2a", 0.2455, 0, 0.7589], ["Ga", "2a", 0.4991, 0, 0.5454], ["P", "2a", 0.0657, 0, 0.7087], ["Te", "2a", 0.3092, 0, 0.4418], ["Te", "2a", 0.5778, 0, 0.2153], ["Te", "2a", 0.8051, 0, 0.9905]], "relaxed_in": "r²SCAN+rVV10", "starting_structure": "a calculated one, made by putting other elements into a structure from the Materials Project or the Crystallography Open Database and relaxing it with the learned potential PET-OMat"}, "values": {"net_doping_per_cm3": [1e+18, 1e+19, 1e+20, 1e+21], "seebeck_coefficient_microvolt_per_K": {"300 K": [-10, 203, 119, 25], "600 K": [-75, -11, 169, 49], "900 K": [-86, -67, 98, 68]}, "seebeck_coefficient_with_scattering_by_density_of_states_microvolt_per_K": {"300 K": [-111, -69, 47, 22], "600 K": [-76, -79, 6, 40], "900 K": [-72, -71, -39, 53]}, "seebeck_coefficient_by_axis_microvolt_per_K": {"best conducting": {"300 K": [117, 239, 123, 28], "600 K": [72, 134, 189, 53], "900 K": [50, 73, 177, 73]}, "second": {"300 K": [-113, 156, 106, 8], "600 K": [-183, -143, 116, 18], "900 K": [-194, -187, -47, 28]}, "third": {"300 K": [-201, -73, 103, 24], "600 K": [-235, -238, -25, 37], "900 K": [-225, -228, -208, 42]}}, "conductivity_over_relaxation_time_1e18_per_ohm_m_s": {"300 K": [0.45, 0.76, 5.5, 36], "600 K": [2.4, 2.3, 5.2, 34], "900 K": [5.9, 5.7, 6.4, 33]}, "conductivity_over_relaxation_time_by_axis_1e18_per_ohm_m_s": {"best conducting": {"300 K": [0.7, 1.7, 13, 93], "600 K": [3.3, 3.7, 12, 90], "900 K": [8.2, 8.4, 14, 86]}, "second": {"300 K": [0.4, 0.47, 3.1, 12], "600 K": [2.4, 2.0, 2.7, 11], "900 K": [5.9, 5.5, 4.0, 10]}, "third": {"300 K": [0.25, 0.13, 0.4, 2.9], "600 K": [1.5, 1.2, 0.55, 2.6], "900 K": [3.5, 3.2, 1.6, 2.3]}}, "undoped_seebeck_coefficient_microvolt_per_K": {"300 K": -58, "600 K": -82, "900 K": -88}, "undoped_seebeck_coefficient_with_scattering_by_density_of_states_microvolt_per_K": {"300 K": -103, "600 K": -75, "900 K": -72}, "undoped_seebeck_coefficient_by_axis_microvolt_per_K": {"best conducting": {"300 K": 64, "600 K": 64, "900 K": 48}, "second": {"300 K": -150, "600 K": -186, "900 K": -195}, "third": {"300 K": -201, "600 K": -234, "900 K": -224}}, "undoped_conductivity_over_relaxation_time_1e18_per_ohm_m_s": {"300 K": 0.48, "600 K": 2.4, "900 K": 5.9}, "undoped_conductivity_over_relaxation_time_by_axis_1e18_per_ohm_m_s": {"best conducting": {"300 K": 0.68, "600 K": 3.3, "900 K": 8.2}, "second": {"300 K": 0.45, "600 K": 2.4, "900 K": 5.9}, "third": {"300 K": 0.3, "600 K": 1.5, "900 K": 3.6}}, "undoped_carriers_of_each_sign_per_cm3": {"300 K": 2e+18, "600 K": 1.4e+19, "900 K": 4e+19}, "fermi_level_below_the_valence_band_top_eV": {"300 K": [-0.04, 0.0, 0.09, 0.32], "600 K": [-0.06, -0.04, 0.06, 0.31], "900 K": [-0.08, -0.07, 0.02, 0.31]}, "conductivity_mass_in_electron_masses": {"300 K": [0.42, 0.43, 0.51, 0.78], "600 K": [0.53, 0.54, 0.58, 0.82], "900 K": [0.62, 0.63, 0.65, 0.86]}, "seebeck_mass_in_electron_masses": {"300 K": [0.78, 0.8, 0.97, 0.85], "600 K": [0.95, 0.95, 0.99, 0.82], "900 K": [0.96, 0.96, 0.97, 0.78]}, "highest_power_factor_over_relaxation_time_1e10_W_per_m_K2_s": {"300 K": 7.9, "600 K": 19, "900 K": 24}, "doping_at_that_power_factor_per_cm3": {"300 K": 1e+20, "600 K": 2e+20, "900 K": 4e+20}, "seebeck_coefficient_at_that_power_factor_microvolt_per_K": {"300 K": 108, "600 K": 131, "900 K": 121}, "gap_of_these_bands_eV": 0.03}, "ground_state": {"method": "r²SCAN+rVV10", "program": "dft", "energy_above_hull_meV_per_atom": 43, "magnetic_order": "none"}, "notes_on_the_results": {"notes": ["The undoped crystal's own electrons and holes change the coefficient by 10 μV/K or more up to 10¹⁹ per cm³ at 300 K, up to 10²⁰ at 600 K and up to 10²⁰ at 900 K, and the second set's often at heavier doping and lower temperature too. Those values, of which some even have their sign reversed, hang on the gap, and on giving electrons and holes the same relaxation time. r²SCAN usually makes a gap too narrow. HSE06 gives these bands a gap of 0.38 eV.", "The bands have a gap of 0.03 eV, against a gap of 0.06 eV without spin–orbit coupling. A narrow gap or an overlap can change much with the method, and these results with it.", "Within 0.3 eV of their top, the valence bands have maxima at Γ (one valley).", "The values without an axis are for grains of all orientations side by side. In so low a symmetry the axes are the conductivity's principal ones, which are found anew at each doping and temperature. It can conduct under 5% as well along the third as it does at best, so the coefficient there is of little use, and a few carriers of the other sign can set it.", "The remaining notes are on the crystal's structure and ground state.", "Another structure of this formula, one built by analogy in space group Pmn2_1, lies 9 meV per atom below the crystal.", "In r²SCAN+rVV10, a gap as narrow as this crystal's is often half the real one, or less."]}, "run_times": {"this_property": ["r²SCAN single point, 2 runs (7 atoms): 8 s (60 k-points) and 36 s (432 k-points) on 4 vCPUs (AMD EPYC).", "r²SCAN single point with band energies (7 atoms, 240 k-points, bands at 282 k-points): 17 s on 16 vCPUs (AMD EPYC).", "r²SCAN single point with band energies, 2 runs (7 atoms, 240 k-points, bands at 16 k-points): 20 to 21 s each on 4 vCPUs (AMD EPYC).", "r²SCAN+SOC single point with band energies, 4 runs (7 atoms, 270 k-points): from 13 s (bands at 26 k-points) to 94 s (bands at 193 k-points) on 16 vCPUs, summing to 3.1 min.", "BoltzTraP2, band interpolation and Boltzmann transport (7 atoms, 12 bands, 508 irreducible k-points): 32 s on 4 vCPUs (Intel Xeon).", "BoltzTraP2, band interpolation and search for valleys (7 atoms, 12 bands, 508 irreducible k-points): 24 s on 4 vCPUs (Intel Xeon).", "Together these used 64 vCPU-minutes."]}}